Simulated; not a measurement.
{"formula": "Ca3GaSb3", "space_group": "Cmce", "property": "Bader charges", "method": {"name": "r²SCAN+rVV10, with Bader's analysis of the density", "program": "our DFT code", "known_error": "In our tests on over 100 crystals, our DFT code's and VASP's mean charges of an element differed by 0.01 e in the median, and by about 0.3 e at most, in perchlorates, where our DFT code's match a calculation with all the electrons."}, "notes": ["Sites are numbered by element in the order of the structure's list, and are given only where an element's atoms differ by 0.05 e or more.", "A Bader charge is not an oxidation state: in a salt it's usually smaller, and in an alloy it also counts how the atoms share the space.", "Our own script averages the atoms' charges, and gives any maximum of the density on a bond between two like atoms of a non-metal or metalloid to those atoms.", "The values leave out spin–orbit coupling.", "The remaining notes are on the crystal's structure and ground state.", "The ground state's band edges weren't searched for again with spin–orbit coupling, so its gap with that may be too wide. The ground state's two gaps alone don't show whether spin–orbit coupling has inverted the bands."], "caution": "The crystal's structure or ground state is in some doubt; see the notes after the results.", "values": {"mean_charges_e": {"Ca": 1.43, "Ga": 0.07, "Sb": -1.45}, "charges_of_unlike_sites_e": {"Sb1": -1.25, "Sb2": -1.55}, "mean_basin_volumes_Å3": {"Ca": 15.5, "Ga": 18.4, "Sb": 48.1}}, "structure": {"cell": {"a": 19.728, "b": 6.582, "c": 12.894}, "sites": [["Ca", "8f", 0, 0.1981, 0.1411], ["Ca", "16g", 0.1768, 0.2056, 0.8733], ["Ga", "8d", 0.4111, 0, 0], ["Sb", "8f", 0, 0.2179, 0.3859], ["Sb", "16g", 0.1626, 0.2263, 0.6274]], "relaxed_in": "r²SCAN+rVV10", "starting_structure": "a calculated one from the Alexandria database"}, "ground_state": {"method": "r²SCAN+rVV10", "program": "our DFT code", "energy_above_hull_meV_per_atom": 16, "magnetic_order": "none"}, "notes_on_the_results": {"notes": ["The remaining notes are on the crystal's structure and ground state.", "Another structure of this formula, one built by analogy with a form of Ca₃AlSb₃, in space group Pnma, lies 14 meV per atom below the crystal.", "In r²SCAN+rVV10, a gap as narrow as this crystal's is often half the real one, or less."]}, "run_times": {"this_property": ["Our DFT code, r²SCAN+rVV10 single point with Bader charges (28 atoms, 48 k-points): 19 s on 16 vCPUs (AMD EPYC)."]}}